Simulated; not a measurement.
{"formula": "TiC", "space_group": "Fm-3m", "property": "the elastic constants, and the bulk, shear and Young's moduli", "method": {"name": "small strains, starting from the crystal as relaxed in r²SCAN", "program": "VASP 6.6.1", "run_in": "r²SCAN", "as_run": ["VASP strained the relaxed crystal, in r²SCAN."], "in_general": "The cell is strained slightly along each independent direction, its atoms are relaxed, and the elastic constants are read from the stresses, in the ground state's own method and magnetic order. The moduli are Hill's means for a dense polycrystal at 0 K. They say how a perfect crystal gives at first, and nothing of when it yields or breaks. Our DFT code, VASP or ABINIT gives the forces and stresses, and our own scripts fit the constants to them. Outside our DFT code they also relax the atoms, and they correct VASP's stress for its cutoff."}, "notes": ["VASP strained the relaxed crystal, in r²SCAN."], "structure": {"cell": {"a": 4.328}, "sites": [["Ti", "4a", 0, 0, 0], ["C", "4b", 0.5, 0.5, 0.5]], "relaxed_in": "r²SCAN", "starting_structure": "a measured one from the Crystallography Open Database"}, "values": {"bulk_modulus_in_GPa": 264, "shear_modulus_in_GPa": 193, "Young's_modulus_in_GPa": 465}, "notes_on_the_results": {"notes": ["Elastic constants in GPa (atoms relaxed under strains of about 2%): C₁₁ = 530, C₁₂ = 130, C₄₄ = 188.", "A polycrystal, by Hill's mean: bulk modulus 264 GPa, shear modulus 193 GPa, Young's modulus 465 GPa, Poisson's ratio 0.21."]}, "run_times": {"this_calculation": ["The learned potential PET-OMat, finite-difference Hessian to precondition DFT's relaxation, 2 runs (2 atoms): 1 s each on 4 vCPUs (AMD EPYC).", "VASP, r²SCAN relaxation in a fixed cell for the elastic constants, 2 runs (2 atoms, 27×27×27 k-mesh, 1 step): 2.7 to 3.5 min each on 16 vCPUs (AMD EPYC).", "Together these used 1.7 vCPU-hours."]}}